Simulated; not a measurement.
{"formula": "Mg2NiIn", "space_group": "P4/mmm", "property": "plasma frequency and Fermi velocity", "method": {"name": "r²SCAN", "program": "The DFT code and BoltzTraP2 26.3.1", "known_error": "In our tests on 28 metals, its plasma frequencies missed the measured ones by 13% in the median and were mostly too high, most of all in the magnets Fe and FeSn, at 1.7 and 2.6 times the measured."}, "notes": ["BoltzTraP2 interpolated the bands from 252 irreducible k-points. The sums over the Fermi surface are at 300 K, without spin–orbit coupling. The plasma frequency is Drude's, unscreened. All electrons are taken to have one mean free path λ, which isn't calculated. Correlations that make electrons heavier are left out."], "structure": {"cell": {"a": 3.078, "c": 7.58}, "sites": [["Mg", "2g", 0, 0, 0.1969], ["Ni", "1c", 0.5, 0.5, 0], ["In", "1d", 0.5, 0.5, 0.5]], "relaxed_in": "r²SCAN", "starting_structure": "a calculated one from the Alexandria database"}, "values": {"plasma_frequency_eV": 6.53, "rms_fermi_velocity_1e5_m_per_s": 8.9, "resistivity_times_mean_free_path_1e-16_ohm_m2": 11.8}, "ground_state": {"method": "r²SCAN", "program": "dft", "energy_above_hull_meV_per_atom": 54, "magnetic_order": "none"}, "notes_on_the_results": {"notes": ["On their own k-mesh, these sums have 0.37 states per eV and atom at the Fermi level.", "The resistivity times λ is 11.8 × 10⁻¹⁶ Ω m² in the ab plane and 11.6 along c, with a harmonic mean of 11.8.", "The remaining notes are on the crystal's structure and ground state.", "Another structure of this formula, one from OQMD in space group P6_3/mmc, lies 51 meV per atom below the crystal."]}, "run_times": {"this_property": ["r²SCAN single point with band energies, 3 runs (4 atoms, 588 k-points): from 6 s (bands at 105 k-points) to 7 s (bands at 320 k-points) on 4 vCPUs (AMD EPYC), summing to 20 s.", "BoltzTraP2, band interpolation and Boltzmann transport, 2 runs (4 atoms, 3 bands): 8 s (252 irreducible k-points) and 9 s (105 irreducible k-points) on 4 vCPUs (Intel Xeon).", "Together these used 2.5 vCPU-minutes."]}}